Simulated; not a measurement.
{"formula": "BaAu2SnS4", "space_group": "C222_1", "property": "surface energy and band edges", "of": {"face": "(0 1 1)", "termination": "AuS2, with 2 S at 0.14 Å beneath it as cut"}, "method": {"name": "r²SCAN+rVV10 on a slab, with HSE06 for the band edges that are marked so", "program": "dft", "known_error": "In our tests on ten faces, ionisation energies were on average 0.4 eV off in HSE06 and 0.8 in r²SCAN, and up to 1.1 and 1.7 too low (MgO), and seven faces' affinities 0.3 and 0.4 eV off on average, and up to 0.9 and 1.2; the surface energy is untested."}, "notes": ["The cut breaks 7.7 Ba–S (3.24 to 3.42 Å) bonds per nm², besides 7.7 Au–S (3.12 to 3.22 Å) contacts, for the two new faces together.", "The slab is bare and stoichiometric. A learned potential (PET-OMat) chose its cut and starting positions, from which r²SCAN+rVV10 relaxed it, with its middle held. A reconstruction may have been missed.", "The values leave out spin–orbit coupling."], "caution": "The crystal's structure or ground state is in some doubt; see the notes after the results.", "values": {"surface_energy_J_per_m2": 0.38, "ionisation_energy_eV": 5.47, "electron_affinity_eV": 4.49, "ionisation_energy_hse06_eV": 5.71, "electron_affinity_hse06_eV": 4.24, "gap_at_face_eV": 0.97, "tensile_surface_stress_averaged_over_directions_N_per_m": 0.9, "outer_atoms_move_out_from_slab_middle_A": {"S": 0.0, "Au": -0.03}}, "structure": {"cell": {"a": 6.709, "b": 10.991, "c": 10.955}, "sites": [["Ba", "4b", 0, 0.2201, 0.25], ["Au", "8c", 0.003, 0.0932, 0.5971], ["Sn", "4a", 0.499, 0, 0], ["S", "8c", 0.2152, 0.3222, 0.0055], ["S", "8c", 0.2137, 0.4885, 0.3202]], "relaxed_in": "r²SCAN+rVV10", "starting_structure": "a calculated one from the Open Quantum Materials Database", "slab": {"atoms": 80, "thickness_A": 19.4, "surface_cell": {"a": 6.71, "b": 15.52, "gamma": 90.0}}}, "ground_state": {"method": "r²SCAN+rVV10", "program": "dft", "energy_above_hull_meV_per_atom": 0, "magnetic_order": "none"}, "notes_on_the_results": {"notes": ["The remaining notes are on the crystal's structure and ground state.", "At its size, the gap in r²SCAN+rVV10 is typically 20 to 40% too narrow, by our tests, and can be under half the real one."]}, "run_times": {"this_property": ["The learned potential PET-OMat, first guess at the structure, which DFT may not use (16 atoms): 9 s on 4 vCPUs (Intel Xeon).", "The learned potential PET-OMat, screening and relaxations of candidate slabs, 3 runs (at most 128 atoms): from 84 s (1 face) to 7.1 min (12 faces) on 16 vCPUs, summing to 10 min.", "r²SCAN+rVV10 relaxation in a fixed cell, 8 runs (cell with vacuum): from 42 s (32 atoms, 12 k-points, 5 steps) to 2.4 min (80 atoms, 8 k-points, 4 steps) on 16 vCPUs (AMD EPYC), summing to 9.9 min.", "r²SCAN+rVV10 single point, 12 runs: from 19 s (16 atoms, 105 k-points) to 1.8 min (80 atoms, 10 k-points, cell with vacuum) on 16 vCPUs (AMD EPYC), summing to 8.8 min.", "r²SCAN+rVV10 single point, 3 runs: from 54 s (32 atoms, 6 k-points, cell with vacuum) to 72 s (16 atoms, 90 k-points) on 4 vCPUs (AMD EPYC), summing to 3.0 min.", "r²SCAN+rVV10 single point with band energies, 4 runs (bands at 14 k-points, cell with vacuum): from 55 s (48 atoms, 15 k-points) to 4.9 min (80 atoms, 10 k-points) on 16 vCPUs (AMD EPYC), summing to 9.4 min.", "r²SCAN+rVV10 single point with band energies (16 atoms, 63 k-points, bands at 1 k-point): 43 s on 4 vCPUs (Intel Xeon).", "HSE06 single point with band energies (16 atoms, 63 k-points, bands at 2 k-points): 44 s on 32 vCPUs (AMD EPYC).", "HSE06 single point (48 atoms, 6 k-points, cell with vacuum): 48 min on 32 vCPUs (AMD EPYC).", "HSE06 single point, 3 runs (32 atoms, 6 k-points, cell with vacuum): 16 to 19 min each on 16 vCPUs (AMD EPYC), summing to 52 min.", "Together these used 50 vCPU-hours.", "These runs were for 4 cuts of its faces together."]}}